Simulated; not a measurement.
{"formula": "La5Ti5O17", "space_group": "Pnnm", "property": "surface energy and work function", "of": {"face": "(0 1 0)", "termination": "O, with LaO at 0.38 Å beneath it as cut"}, "method": {"name": "r²SCAN on a slab", "program": "dft", "known_error": "In our r²SCAN tests on four faces of Fe and Ni, work functions were 0.25 to 1.0 eV too low, and Fe's mean surface energy matched measurement; other magnets' are untested."}, "notes": ["The slab was started in the crystal's magnetic order, and no other was tried at the face.", "The surface stress is rough: in our test on one face of a metal, it went from 0.8 to 1.9 N/m with the mesh and the thickness.", "The cut breaks 18.4 La–O (2.44 to 2.69 Å) bonds per nm², for the two new faces together.", "The slab's atoms weren't shaken in DFT, so any distortion that orders the orbitals at the face may have been missed. In our tests with a U on six faces whose ions have a choice of orbitals, shaking lowered two surface energies, by 12 and 23%.", "The slab is bare and stoichiometric. A learned potential (PET-OMat) chose its cut and starting positions, from which r²SCAN relaxed it. A reconstruction may have been missed, and no other thickness was tried.", "The remaining notes are on the crystal's structure and ground state.", "The crystal's relaxation began in space group Pmn2_1 with 54 atoms in the primitive cell, and ended within 0.03 Å of the higher symmetry of space group Pnnm.", "Without a U, r²SCAN can turn an insulating oxide or halide with moments into a metal.", "r²SCAN can give a metal moments that are too large, or that the real one lacks, and can choose the wrong order."], "caution": "Some of these results are doubtful; see the notes after them.", "structure": {"cell": {"a": 5.516, "b": 31.286, "c": 3.95}, "sites": [["La", "2a", 0, 0, 0], ["La", "4g", 0.0824, 0.2126, 0], ["La", "4g", 0.4891, 0.0922, 0], ["Ti", "2c", 0, 0.5, 0], ["Ti", "4g", 0.044, 0.3222, 0], ["Ti", "4g", 0.4937, 0.5919, 0], ["O", "2d", 0, 0.5, 0.5], ["O", "4g", 0.006, 0.9164, 0], ["O", "4g", 0.1761, 0.7242, 0], ["O", "4g", 0.1966, 0.3794, 0], ["O", "4g", 0.208, 0.5512, 0], ["O", "4g", 0.2835, 0.6368, 0], ["O", "4g", 0.2942, 0.4654, 0], ["O", "4g", 0.3094, 0.2886, 0], ["O", "4g", 0.4931, 0.8284, 0]], "relaxed_in": "r²SCAN", "starting_structure": "a calculated one from the Materials Project", "slab": {"atoms": 54, "thickness_A": 31.3, "surface_cell": {"a": 3.95, "b": 5.52, "gamma": 90.0}}}, "values": {"surface_energy_J_per_m2": 0.73, "work_function_eV": 3.28, "tensile_surface_stress_averaged_over_directions_N_per_m": 1.2, "outer_atoms_move_out_from_slab_middle_A": {"O": -0.08}}, "ground_state": {"method": "r²SCAN", "program": "dft", "energy_above_hull_meV_per_atom": 0, "magnetic_order": "ferrimagnetic", "kind_of_order_is_decided_in_this_method": false}, "notes_on_the_results": {"notes": ["In r²SCAN+U (U = 1.4 eV on Ti) the crystal is a metal. Here it's relaxed and cut without the U, which our slabs keep only for closed shells, or for magnets with a clear gap. The slab's d or f electrons may still have settled in other orbitals than the crystal's, which isn't checked directly.", "The remaining notes are on the crystal's structure and ground state.", "The magnetic order is undecided, since the lowest states are too close to rank with confidence.", "The ground state's Fermi level lies about 0.5 eV above a gap of about 2.9 eV, with 2 electrons between them for every 54 atoms. A functional without exact exchange, or a high symmetry, can spread out a carrier that the real crystal traps."]}, "run_times": {"this_property": ["The learned potential PET-OMat, first guess at the structure, which DFT may not use (54 atoms): 13 s on 4 vCPUs (AMD EPYC).", "The learned potential PET-OMat, screening and relaxations of candidate slabs, 6 runs: from 9 s (at most 96 atoms) to 12 min (at most 174 atoms, 9 faces) on 16 vCPUs (AMD EPYC), summing to 23 min.", "r²SCAN relaxation in a fixed cell (54 atoms, 70 k-points, spin-polarised, cell with vacuum, 8 steps): 5.2 min on 16 vCPUs (AMD EPYC).", "r²SCAN relaxation in a fixed cell, 2 runs (108 atoms, 20 k-points, spin-polarised, cell with vacuum): 15 min (10 steps) and 26 min (7 steps) on 32 vCPUs (Intel Xeon).", "r²SCAN single point, 7 runs (54 atoms, spin-polarised): from 3.5 min (140 k-points, cell with vacuum) to 19 min (336 k-points) on 16 vCPUs, summing to 77 min.", "r²SCAN single point, 2 runs (108 atoms, 28 k-points, spin-polarised, cell with vacuum): 8.0 to 15 min each on 32 vCPUs (Intel Xeon).", "Together these used 62 vCPU-hours.", "These runs were for 3 cuts of its faces together."]}}